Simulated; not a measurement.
{"material": "amorphous B₀.₇La₀.₃O₁.₀₉N₀.₂₇ on GaN", "family": "amorphous insulators on GaN and silicon carbide", "design": {"channel": "GaN", "host": "B", "guest": "La", "share": 0.3, "nitrogen": 0.2}, "what": "one periodic stack of amorphous B₀.₇La₀.₃O₁.₀₉N₀.₂₇ and GaN(0001), with two interfaces", "formula": "Ga120La16B38H18N136O66", "method": "Quenched from the melt with the learned potential PET-MAD, and partly relaxed in r²SCAN with the channel's inner planes held. The barriers use this stack's line-up, HSE06 edges for the channel, and dielectric-dependent PBE0 edges for the vibrating glass. The channel is two mirrored halves, whose backs are capped with hydrogen and face each other across a gap.", "check_against_measurements": {"summary": "Barriers for holes were compared with 18 photoemission values from three groups, mostly of simple oxides on GaN. A change of insulator within one group's values was 0.63 eV off, against 1.03 eV for predicting no change, but among the metal oxides alone it was hardly better than predicting no change. Barriers for electrons failed the same check (1.6 eV off, no better than no change), and oxynitrides, the interface's own dipole and the other properties are unchecked.", "properties": {"barrier for holes": {"bar": "missed, with an error in a change of 0.63 eV, where 0.5 was allowed and predicting no change gives 1.03", "least_change_taken_as_resolved": "0.65 eV"}}, "failed": {"barrier for electrons": "an error in a change of 1.63 eV, against a bar of 0.50 and 1.60 for predicting no change"}}, "caveats": ["The hybrid's gaps of these glasses can miss those of real films by about 2 eV either way. Silica's is 9.9 eV against a measured 8.9 (Afanas'ev and Stesmans, 2000), and MgO's barriers on GaN are 2.3 eV for holes and 0.1 for electrons, against a measured 1.2 and 2.8 (Supardan and colleagues, 2019)."], "caution": "Some of these results are doubtful; see the notes after them.", "quench_ps": 13.8, "barriers_ev": {"electrons": 2.725, "holes": 0.48}, "r2scan_gap_at_one_k_point_ev": 1.162, "largest_force_left_ev_angstrom": 0.534, "structure_from_learned_potential": {"lattice_angstrom": [[9.567, 5.524, 0.0], [-9.567, 5.524, 0.0], [0.0, 0.0, 47.312]], "sites_fractional": [["Ga", 0.0008, 0.5007, 0.5942], ["Ga", 0.167, 0.8347, 0.5934], ["Ga", 0.995, 0.9918, 0.5907], ["Ga", 0.1588, 0.3292, 0.5923], ["Ga", 0.3288, 0.6608, 0.5955], ["Ga", 0.3348, 0.168, 0.5861], ["Ga", 0.4959, 0.488, 0.5962], ["Ga", 0.6583, 0.8219, 0.5932], ["Ga", 0.5115, 0.0034, 0.5942], ["Ga", 0.6685, 0.3352, 0.5902], ["Ga", 0.8338, 0.667, 0.5914], ["Ga", 0.8348, 0.1697, 0.591], ["N", 0.1673, 0.6687, 0.5805], ["N", 0.3398, 0.001, 0.581], ["N", 0.1639, 0.1632, 0.5797], ["N", 0.3316, 0.4935, 0.5808], ["N", 0.4952, 0.8301, 0.5807], ["N", 0.5005, 0.3312, 0.5773], ["N", 0.6609, 0.657, 0.58], ["N", 0.8267, 0.9937, 0.5793], ["N", 0.6684, 0.1684, 0.5785], ["N", 0.8351, 0.5018, 0.579], ["N", 0.0019, 0.8299, 0.5779], ["N", 0.9998, 0.3353, 0.5783], ["Ga", 0.1669, 0.6664, 0.5389], ["Ga", 0.3345, 0.9983, 0.5378], ["Ga", 0.1651, 0.1667, 0.5372], ["Ga", 0.334, 0.4997, 0.5391], ["Ga", 0.4989, 0.8322, 0.5388], ["Ga", 0.5015, 0.3354, 0.5366], ["Ga", 0.6654, 0.665, 0.5385], ["Ga", 0.8313, 0.9984, 0.538], ["Ga", 0.6666, 0.1666, 0.5375], ["Ga", 0.8347, 0.5009, 0.5379], ["Ga", 0.0004, 0.8322, 0.5373], ["Ga", 1.0, 0.3344, 0.5375], ["N", 0.0, 0.5, 0.5246], ["N", 0.1667, 0.8333, 0.5246], ["N", 0.0, 0.0, 0.5246], ["N", 0.1667, 0.3333, 0.5246], ["N", 0.3333, 0.6667, 0.5246], ["N", 0.3333, 0.1667, 0.5246], ["N", 0.5, 0.5, 0.5246], ["N", 0.6667, 0.8333, 0.5246], ["N", 0.5, 0.0, 0.5246], ["N", 0.6667, 0.3333, 0.5246], ["N", 0.8333, 0.6667, 0.5246], ["N", 0.8333, 0.1667, 0.5246], ["Ga", 0.0, 0.5, 0.4832], ["Ga", 0.1667, 0.8333, 0.4832], ["Ga", 0.0, 0.0, 0.4832], ["Ga", 0.1667, 0.3333, 0.4832], ["Ga", 0.3333, 0.6667, 0.4832], ["Ga", 0.3333, 0.1667, 0.4832], ["Ga", 0.5, 0.5, 0.4832], ["Ga", 0.6667, 0.8333, 0.4832], ["Ga", 0.5, 0.0, 0.4832], ["Ga", 0.6667, 0.3333, 0.4832], ["Ga", 0.8333, 0.6667, 0.4832], ["Ga", 0.8333, 0.1667, 0.4832], ["N", 0.1667, 0.6667, 0.4697], ["N", 0.3333, 1.0, 0.4697], ["N", 0.1667, 0.1667, 0.4697], ["N", 0.3333, 0.5, 0.4697], ["N", 0.5, 0.8333, 0.4697], ["N", 0.5, 0.3333, 0.4697], ["N", 0.6667, 0.6667, 0.4697], ["N", 0.8333, 1.0, 0.4697], ["N", 0.6667, 0.1667, 0.4697], ["N", 0.8333, 0.5, 0.4697], ["N", 0.0, 0.8333, 0.4697], ["N", 1.0, 0.3333, 0.4697], ["Ga", 0.1667, 0.6667, 0.4283], ["Ga", 0.3333, 1.0, 0.4283], ["Ga", 0.1667, 0.1667, 0.4283], ["Ga", 0.3333, 0.5, 0.4283], ["Ga", 0.5, 0.8333, 0.4283], ["Ga", 0.5, 0.3333, 0.4283], ["Ga", 0.6667, 0.6667, 0.4283], ["Ga", 0.8333, 1.0, 0.4283], ["Ga", 0.6667, 0.1667, 0.4283], ["Ga", 0.8333, 0.5, 0.4283], ["Ga", 0.0, 0.8333, 0.4283], ["Ga", 1.0, 0.3333, 0.4283], ["N", 0.0, 0.5, 0.4148], ["N", 0.1667, 0.8333, 0.4148], ["N", 0.0, 0.0, 0.4148], ["N", 0.1667, 0.3333, 0.4148], ["N", 0.3333, 0.6667, 0.4148], ["N", 0.3333, 0.1667, 0.4148], ["N", 0.5, 0.5, 0.4148], ["N", 0.6667, 0.8333, 0.4148], ["N", 0.5, 0.0, 0.4148], ["N", 0.6667, 0.3333, 0.4148], ["N", 0.8333, 0.6667, 0.4148], ["N", 0.8333, 0.1667, 0.4148], ["Ga", 0.0, 0.5, 0.3735], ["Ga", 0.1667, 0.8333, 0.3735], ["Ga", 0.0, 0.0, 0.3735], ["Ga", 0.1667, 0.3333, 0.3735], ["Ga", 0.3333, 0.6667, 0.3735], ["Ga", 0.3333, 0.1667, 0.3735], ["Ga", 0.5, 0.5, 0.3735], ["Ga", 0.6667, 0.8333, 0.3735], ["Ga", 0.5, 0.0, 0.3735], ["Ga", 0.6667, 0.3333, 0.3735], ["Ga", 0.8333, 0.6667, 0.3735], ["Ga", 0.8333, 0.1667, 0.3735], ["N", 0.1667, 0.6667, 0.3599], ["N", 0.3333, 1.0, 0.3599], ["N", 0.1667, 0.1667, 0.3599], ["N", 0.3333, 0.5, 0.3599], ["N", 0.5, 0.8333, 0.3599], ["N", 0.5, 0.3333, 0.3599], ["N", 0.6667, 0.6667, 0.3599], ["N", 0.8333, 1.0, 0.3599], ["N", 0.6667, 0.1667, 0.3599], ["N", 0.8333, 0.5, 0.3599], ["N", 0.0, 0.8333, 0.3599], ["N", 1.0, 0.3333, 0.3599], ["H", 0.3333, 1.0, 0.3384], ["H", 0.1667, 0.1667, 0.3384], ["H", 0.3333, 0.5, 0.3384], ["H", 0.5, 0.8333, 0.3384], ["H", 0.6667, 0.6667, 0.3384], ["H", 0.6667, 0.1667, 0.3384], ["H", 0.8333, 0.5, 0.3384], ["H", 0.0, 0.8333, 0.3384], ["H", 1.0, 0.3333, 0.3384], ["Ga", 0.9933, 0.4893, 0.9997], ["Ga", 0.1585, 0.8257, 0.0001], ["Ga", 0.999, 0.9962, 0.0003], ["Ga", 0.1624, 0.3345, 0.0021], ["Ga", 0.3316, 0.6646, 0.0014], ["Ga", 0.3319, 0.1618, 0.9977], ["Ga", 0.4953, 0.4917, 0.0001], ["Ga", 0.6689, 0.8318, 0.9996], ["Ga", 0.4984, 0.9991, 0.0071], ["Ga", 0.6635, 0.3346, 0.0016], ["Ga", 0.8335, 0.6673, 0.0009], ["Ga", 0.8257, 0.1567, 0.0016], ["N", 0.1616, 0.6595, 0.0126], ["N", 0.3278, 0.9938, 0.0128], ["N", 0.1671, 0.1663, 0.0119], ["N", 0.3326, 0.5002, 0.014], ["N", 0.5004, 0.8321, 0.0135], ["N", 0.4943, 0.3255, 0.0153], ["N", 0.6627, 0.6628, 0.0128], ["N", 0.8335, 0.9954, 0.0143], ["N", 0.6639, 0.1674, 0.0144], ["N", 0.8326, 0.4994, 0.0132], ["N", 0.9981, 0.8315, 0.0156], ["N", 0.9911, 0.3239, 0.0149], ["Ga", 0.1654, 0.6656, 0.0547], ["Ga", 0.3308, 0.9999, 0.0553], ["Ga", 0.1671, 0.1663, 0.0543], ["Ga", 0.334, 0.4999, 0.0553], ["Ga", 0.5007, 0.8318, 0.0557], ["Ga", 0.4989, 0.3323, 0.0554], ["Ga", 0.6663, 0.6659, 0.0546], ["Ga", 0.834, 0.9992, 0.0553], ["Ga", 0.668, 0.1687, 0.0561], ["Ga", 0.8338, 0.5006, 0.0549], ["Ga", 0.9994, 0.8332, 0.0557], ["Ga", 0.999, 0.3324, 0.0556], ["N", 0.0, 0.5, 0.0684], ["N", 0.1667, 0.8333, 0.0684], ["N", 0.0, 0.0, 0.0684], ["N", 0.1667, 0.3333, 0.0684], ["N", 0.3333, 0.6667, 0.0684], ["N", 0.3333, 0.1667, 0.0684], ["N", 0.5, 0.5, 0.0684], ["N", 0.6667, 0.8333, 0.0684], ["N", 0.5, 0.0, 0.0684], ["N", 0.6667, 0.3333, 0.0684], ["N", 0.8333, 0.6667, 0.0684], ["N", 0.8333, 0.1667, 0.0684], ["Ga", 0.0, 0.5, 0.1098], ["Ga", 0.1667, 0.8333, 0.1098], ["Ga", 0.0, 0.0, 0.1098], ["Ga", 0.1667, 0.3333, 0.1098], ["Ga", 0.3333, 0.6667, 0.1098], ["Ga", 0.3333, 0.1667, 0.1098], ["Ga", 0.5, 0.5, 0.1098], ["Ga", 0.6667, 0.8333, 0.1098], ["Ga", 0.5, 0.0, 0.1098], ["Ga", 0.6667, 0.3333, 0.1098], ["Ga", 0.8333, 0.6667, 0.1098], ["Ga", 0.8333, 0.1667, 0.1098], ["N", 0.1667, 0.6667, 0.1233], ["N", 0.3333, 1.0, 0.1233], ["N", 0.1667, 0.1667, 0.1233], ["N", 0.3333, 0.5, 0.1233], ["N", 0.5, 0.8333, 0.1233], ["N", 0.5, 0.3333, 0.1233], ["N", 0.6667, 0.6667, 0.1233], ["N", 0.8333, 1.0, 0.1233], ["N", 0.6667, 0.1667, 0.1233], ["N", 0.8333, 0.5, 0.1233], ["N", 0.0, 0.8333, 0.1233], ["N", 1.0, 0.3333, 0.1233], ["Ga", 0.1667, 0.6667, 0.1647], ["Ga", 0.3333, 1.0, 0.1647], ["Ga", 0.1667, 0.1667, 0.1647], ["Ga", 0.3333, 0.5, 0.1647], ["Ga", 0.5, 0.8333, 0.1647], ["Ga", 0.5, 0.3333, 0.1647], ["Ga", 0.6667, 0.6667, 0.1647], ["Ga", 0.8333, 1.0, 0.1647], ["Ga", 0.6667, 0.1667, 0.1647], ["Ga", 0.8333, 0.5, 0.1647], ["Ga", 0.0, 0.8333, 0.1647], ["Ga", 1.0, 0.3333, 0.1647], ["N", 0.0, 0.5, 0.1782], ["N", 0.1667, 0.8333, 0.1782], ["N", 0.0, 0.0, 0.1782], ["N", 0.1667, 0.3333, 0.1782], ["N", 0.3333, 0.6667, 0.1782], ["N", 0.3333, 0.1667, 0.1782], ["N", 0.5, 0.5, 0.1782], ["N", 0.6667, 0.8333, 0.1782], ["N", 0.5, 0.0, 0.1782], ["N", 0.6667, 0.3333, 0.1782], ["N", 0.8333, 0.6667, 0.1782], ["N", 0.8333, 0.1667, 0.1782], ["Ga", 0.0, 0.5, 0.2196], ["Ga", 0.1667, 0.8333, 0.2196], ["Ga", 0.0, 0.0, 0.2196], ["Ga", 0.1667, 0.3333, 0.2196], ["Ga", 0.3333, 0.6667, 0.2196], ["Ga", 0.3333, 0.1667, 0.2196], ["Ga", 0.5, 0.5, 0.2196], ["Ga", 0.6667, 0.8333, 0.2196], ["Ga", 0.5, 0.0, 0.2196], ["Ga", 0.6667, 0.3333, 0.2196], ["Ga", 0.8333, 0.6667, 0.2196], ["Ga", 0.8333, 0.1667, 0.2196], ["N", 0.1667, 0.6667, 0.2331], ["N", 0.3333, 1.0, 0.2331], ["N", 0.1667, 0.1667, 0.2331], ["N", 0.3333, 0.5, 0.2331], ["N", 0.5, 0.8333, 0.2331], ["N", 0.5, 0.3333, 0.2331], ["N", 0.6667, 0.6667, 0.2331], ["N", 0.8333, 1.0, 0.2331], ["N", 0.6667, 0.1667, 0.2331], ["N", 0.8333, 0.5, 0.2331], ["N", 0.0, 0.8333, 0.2331], ["N", 1.0, 0.3333, 0.2331], ["H", 0.3333, 1.0, 0.2547], ["H", 0.1667, 0.1667, 0.2547], ["H", 0.3333, 0.5, 0.2547], ["H", 0.5, 0.8333, 0.2547], ["H", 0.6667, 0.6667, 0.2547], ["H", 0.6667, 0.1667, 0.2547], ["H", 0.8333, 0.5, 0.2547], ["H", 0.0, 0.8333, 0.2547], ["H", 1.0, 0.3333, 0.2547], ["B", 0.0454, 0.2031, 0.6925], ["B", 0.4249, 0.102, 0.7792], ["B", 0.7574, 0.4931, 0.7696], ["O", 0.859, 0.3643, 0.8814], ["B", 0.5531, 0.4086, 0.6948], ["O", 0.286, 0.8067, 0.7184], ["O", 0.1763, 0.0498, 0.6617], ["O", 0.7917, 0.093, 0.862], ["O", 0.5771, 0.0299, 0.633], ["O", 0.569, 0.2047, 0.8663], ["N", 0.4817, 0.4451, 0.9617], ["O", 0.9043, 0.455, 0.7105], ["O", 0.4646, 0.5696, 0.7196], ["B", 0.0879, 0.4992, 0.8162], ["B", 0.4563, 0.1205, 0.8838], ["B", 0.2073, 0.0028, 0.8915], ["B", 0.5855, 0.0261, 0.7406], ["O", 0.9208, 0.7289, 0.8322], ["O", 0.8425, 0.6952, 0.6314], ["O", 0.3892, 0.411, 0.7598], ["B", 0.7332, 0.9867, 0.8441], ["N", 0.544, 0.9107, 0.7601], ["B", 0.1528, 0.2255, 0.8562], ["N", 0.4811, 0.1217, 0.9144], ["B", 0.3706, 0.11, 0.9313], ["O", 0.0723, 0.9136, 0.8843], ["O", 0.2928, 0.7493, 0.7668], ["O", 0.1027, 0.28, 0.6315], ["B", 0.8438, 0.4774, 0.8872], ["O", 0.7384, 0.4916, 0.8385], ["O", 0.2339, 0.0541, 0.9199], ["O", 0.1482, 0.3694, 0.9641], ["O", 0.4606, 0.3934, 0.8069], ["O", 0.8553, 0.6302, 0.7638], ["B", 0.5058, 0.328, 0.9598], ["B", 0.0387, 0.375, 0.9497], ["La", 0.5354, 0.0897, 0.688], ["N", 0.976, 0.9552, 0.6293], ["O", 0.9694, 0.4156, 0.8311], ["La", 0.746, 0.7162, 0.7991], ["O", 0.5357, 0.7239, 0.7882], ["La", 0.8556, 0.5184, 0.6624], ["B", 0.3147, 0.6344, 0.9382], ["O", 0.7494, 0.0058, 0.9208], ["O", 0.4885, 0.0675, 0.734], ["N", 0.4521, 0.3421, 0.7158], ["O", 0.1883, 0.8727, 0.6321], ["O", 0.1166, 0.8246, 0.9626], ["B", 0.0221, 0.5804, 0.7129], ["N", 0.9801, 0.1056, 0.6677], ["N", 0.3911, 0.9788, 0.7896], ["O", 0.1137, 0.22, 0.8857], ["O", 0.081, 0.0971, 0.843], ["B", 0.7846, 0.0568, 0.7988], ["B", 0.5538, 0.3615, 0.643], ["O", 0.1794, 0.2879, 0.6964], ["N", 0.7012, 0.9531, 0.6628], ["O", 0.0004, 0.961, 0.9617], ["O", 0.6754, 0.9983, 0.819], ["O", 0.6023, 0.7531, 0.6304], ["O", 0.5725, 0.6275, 0.8446], ["O", 0.3019, 0.616, 0.6327], ["O", 0.4315, 0.2187, 0.7733], ["O", 0.0747, 0.947, 0.7216], ["B", 0.5971, 0.8129, 0.7655], ["O", 0.5628, 0.3208, 0.6728], ["N", 0.4639, 0.4087, 0.6338], ["O", 0.678, 0.8502, 0.9607], ["O", 0.8452, 0.8383, 0.6699], ["La", 0.7332, 0.2333, 0.9221], ["B", 0.8614, 0.6063, 0.8469], ["B", 0.6601, 0.7324, 0.8613], ["La", 0.3381, 0.522, 0.8047], ["O", 0.9643, 0.4295, 0.9624], ["O", 0.6224, 0.4748, 0.7694], ["B", 0.4099, 0.8797, 0.7729], ["La", 0.2206, 0.1468, 0.7373], ["La", 0.9412, 0.3391, 0.7542], ["O", 0.7612, 0.101, 0.965], ["O", 0.0569, 0.9675, 0.7868], ["N", 0.7106, 0.1001, 0.7245], ["N", 0.3832, 0.1865, 0.958], ["B", 0.971, 0.1877, 0.6415], ["O", 0.8115, 0.178, 0.7885], ["O", 0.949, 0.1998, 0.7116], ["N", 0.3185, 0.0554, 0.8715], ["O", 0.9802, 0.4941, 0.632], ["O", 0.7592, 0.4671, 0.9087], ["O", 0.1116, 0.591, 0.736], ["O", 0.7445, 0.8668, 0.8476], ["B", 0.7068, 0.0477, 0.6412], ["O", 0.346, 0.6956, 0.9619], ["O", 0.7087, 0.8101, 0.7539], ["B", 0.4839, 0.38, 0.7789], ["La", 0.7373, 0.2685, 0.8294], ["O", 0.1089, 0.4666, 0.7894], ["B", 0.5615, 0.6184, 0.6969], ["O", 0.6402, 0.3436, 0.9622], ["B", 0.8166, 0.0784, 0.7154], ["O", 0.1999, 0.5968, 0.832], ["B", 0.9981, 0.0486, 0.7827], ["N", 0.2454, 0.3616, 0.8462], ["B", 0.6125, 0.802, 0.6566], ["B", 0.832, 0.9631, 0.6763], ["O", 0.7815, 0.3906, 0.7777], ["B", 0.9984, 0.8344, 0.9603], ["O", 0.0504, 0.1647, 0.7664], ["B", 0.2327, 0.7156, 0.7407], ["O", 0.0117, 0.3254, 0.9232], ["La", 0.8663, 0.7708, 0.7231], ["N", 0.645, 0.5577, 0.6908], ["O", 0.6981, 0.7335, 0.8884], ["O", 0.8159, 0.9591, 0.7066], ["B", 0.2076, 0.9439, 0.6554], ["O", 0.5433, 0.7114, 0.6795], ["La", 0.1064, 0.4428, 0.8739], ["La", 0.2646, 0.3029, 0.9277], ["N", 0.0565, 0.6971, 0.6948], ["La", 0.91, 0.9916, 0.8892], ["La", 0.3194, 0.4743, 0.6599], ["La", 0.4822, 0.3781, 0.8566], ["B", 0.4403, 0.4435, 0.7319], ["B", 0.8828, 0.8246, 0.6421], ["O", 0.8665, 0.71, 0.9619], ["O", 0.4598, 0.4249, 0.9028], ["La", 0.1453, 0.9361, 0.8319], ["B", 0.7312, 0.9811, 0.9488], ["O", 0.2866, 0.5738, 0.9148], ["N", 0.8395, 0.1581, 0.6311], ["O", 0.9241, 0.6008, 0.8721], ["O", 0.2738, 0.9207, 0.679], ["La", 0.6615, 0.5934, 0.9281], ["B", 0.0564, 0.0425, 0.6522], ["O", 0.6562, 0.3487, 0.6291], ["O", 0.8627, 0.9923, 0.7959], ["B", 0.1971, 0.8041, 0.6971]]}, "structure_after_r2scan": {"lattice_angstrom": [[9.567, 5.524, 0.0], [-9.567, 5.524, 0.0], [0.0, 0.0, 47.312]], "sites_fractional": [["Ga", 0.0012, 0.5043, 0.5946], ["Ga", 0.17, 0.8411, 0.5938], ["Ga", 0.9962, 0.9938, 0.5911], ["Ga", 0.1558, 0.3285, 0.5922], ["Ga", 0.3282, 0.6595, 0.5958], ["Ga", 0.3428, 0.189, 0.5935], ["Ga", 0.4929, 0.4832, 0.5929], ["Ga", 0.6564, 0.8211, 0.5935], ["Ga", 0.5082, 0.005, 0.5947], ["Ga", 0.6705, 0.3382, 0.5891], ["Ga", 0.8346, 0.6684, 0.5916], ["Ga", 0.8328, 0.1701, 0.5919], ["N", 0.1689, 0.6724, 0.5809], ["N", 0.3408, 0.0116, 0.5825], ["N", 0.165, 0.1653, 0.5799], ["N", 0.3295, 0.4929, 0.58], ["N", 0.4939, 0.8309, 0.5809], ["N", 0.5062, 0.3334, 0.575], ["N", 0.6607, 0.6575, 0.5798], ["N", 0.8258, 0.9941, 0.5797], ["N", 0.668, 0.169, 0.5786], ["N", 0.8374, 0.505, 0.5786], ["N", 0.0024, 0.8317, 0.5781], ["N", 0.9977, 0.3369, 0.5787], ["Ga", 0.1672, 0.6674, 0.5393], ["Ga", 0.3352, 0.0026, 0.5396], ["Ga", 0.1672, 0.1668, 0.5383], ["Ga", 0.3331, 0.4995, 0.5387], ["Ga", 0.4985, 0.8327, 0.5391], ["Ga", 0.5005, 0.3335, 0.5359], ["Ga", 0.6656, 0.6651, 0.5384], ["Ga", 0.8315, 0.9987, 0.5384], ["Ga", 0.6664, 0.1665, 0.5377], ["Ga", 0.8348, 0.5013, 0.5378], ["Ga", 0.0008, 0.8327, 0.5376], ["Ga", 0.9998, 0.3345, 0.5379], ["N", 0.0, 0.5, 0.5246], ["N", 0.1667, 0.8333, 0.5246], ["N", 0.0, 0.0, 0.5246], ["N", 0.1667, 0.3333, 0.5246], ["N", 0.3333, 0.6667, 0.5246], ["N", 0.3333, 0.1667, 0.5246], ["N", 0.5, 0.5, 0.5246], ["N", 0.6667, 0.8333, 0.5246], ["N", 0.5, 0.0, 0.5246], ["N", 0.6667, 0.3333, 0.5246], ["N", 0.8333, 0.6667, 0.5246], ["N", 0.8333, 0.1667, 0.5246], ["Ga", 0.0, 0.5, 0.4832], ["Ga", 0.1667, 0.8333, 0.4832], ["Ga", 0.0, 0.0, 0.4832], ["Ga", 0.1667, 0.3333, 0.4832], ["Ga", 0.3333, 0.6667, 0.4832], ["Ga", 0.3333, 0.1667, 0.4832], ["Ga", 0.5, 0.5, 0.4832], ["Ga", 0.6667, 0.8333, 0.4832], ["Ga", 0.5, 0.0, 0.4832], ["Ga", 0.6667, 0.3333, 0.4832], ["Ga", 0.8333, 0.6667, 0.4832], ["Ga", 0.8333, 0.1667, 0.4832], ["N", 0.1667, 0.6667, 0.4697], ["N", 0.3333, 1.0, 0.4697], ["N", 0.1667, 0.1667, 0.4697], ["N", 0.3333, 0.5, 0.4697], ["N", 0.5, 0.8333, 0.4697], ["N", 0.5, 0.3333, 0.4697], ["N", 0.6667, 0.6667, 0.4697], ["N", 0.8333, 1.0, 0.4697], ["N", 0.6667, 0.1667, 0.4697], ["N", 0.8333, 0.5, 0.4697], ["N", 0.0, 0.8333, 0.4697], ["N", 1.0, 0.3333, 0.4697], ["Ga", 0.1667, 0.6667, 0.4283], ["Ga", 0.3333, 1.0, 0.4283], ["Ga", 0.1667, 0.1667, 0.4283], ["Ga", 0.3333, 0.5, 0.4283], ["Ga", 0.5, 0.8333, 0.4283], ["Ga", 0.5, 0.3333, 0.4283], ["Ga", 0.6667, 0.6667, 0.4283], ["Ga", 0.8333, 1.0, 0.4283], ["Ga", 0.6667, 0.1667, 0.4283], ["Ga", 0.8333, 0.5, 0.4283], ["Ga", 0.0, 0.8333, 0.4283], ["Ga", 1.0, 0.3333, 0.4283], ["N", 0.0, 0.5, 0.4148], ["N", 0.1667, 0.8333, 0.4148], ["N", 0.0, 0.0, 0.4148], ["N", 0.1667, 0.3333, 0.4148], ["N", 0.3333, 0.6667, 0.4148], ["N", 0.3333, 0.1667, 0.4148], ["N", 0.5, 0.5, 0.4148], ["N", 0.6667, 0.8333, 0.4148], ["N", 0.5, 0.0, 0.4148], ["N", 0.6667, 0.3333, 0.4148], ["N", 0.8333, 0.6667, 0.4148], ["N", 0.8333, 0.1667, 0.4148], ["Ga", 0.0, 0.5, 0.3735], ["Ga", 0.1667, 0.8333, 0.3735], ["Ga", 0.0, 0.0, 0.3735], ["Ga", 0.1667, 0.3333, 0.3735], ["Ga", 0.3333, 0.6667, 0.3735], ["Ga", 0.3333, 0.1667, 0.3735], ["Ga", 0.5, 0.5, 0.3735], ["Ga", 0.6667, 0.8333, 0.3735], ["Ga", 0.5, 0.0, 0.3735], ["Ga", 0.6667, 0.3333, 0.3735], ["Ga", 0.8333, 0.6667, 0.3735], ["Ga", 0.8333, 0.1667, 0.3735], ["N", 0.1667, 0.6667, 0.3599], ["N", 0.3333, 1.0, 0.3599], ["N", 0.1667, 0.1667, 0.3599], ["N", 0.3333, 0.5, 0.3599], ["N", 0.5, 0.8333, 0.3599], ["N", 0.5, 0.3333, 0.3599], ["N", 0.6667, 0.6667, 0.3599], ["N", 0.8333, 1.0, 0.3599], ["N", 0.6667, 0.1667, 0.3599], ["N", 0.8333, 0.5, 0.3599], ["N", 0.0, 0.8333, 0.3599], ["N", 1.0, 0.3333, 0.3599], ["H", 0.3333, 1.0, 0.3384], ["H", 0.1667, 0.1667, 0.3384], ["H", 0.3333, 0.5, 0.3384], ["H", 0.5, 0.8333, 0.3384], ["H", 0.6667, 0.6667, 0.3384], ["H", 0.6667, 0.1667, 0.3384], ["H", 0.8333, 0.5, 0.3384], ["H", 0.0, 0.8333, 0.3384], ["H", 1.0, 0.3333, 0.3384], ["Ga", 0.9964, 0.4929, 0.999], ["Ga", 0.1619, 0.829, 0.9999], ["Ga", 0.0017, 0.9996, 0.0002], ["Ga", 0.1646, 0.3373, 0.0015], ["Ga", 0.334, 0.6677, 0.0013], ["Ga", 0.3351, 0.1655, 0.9969], ["Ga", 0.4973, 0.4948, 0.9992], ["Ga", 0.6716, 0.8359, 0.9988], ["Ga", 0.5015, 0.0024, 0.0059], ["Ga", 0.6667, 0.338, 0.0004], ["Ga", 0.8362, 0.6703, 0.0004], ["Ga", 0.8281, 0.1604, 0.0005], ["N", 0.1643, 0.6628, 0.0127], ["N", 0.3308, 0.9971, 0.0127], ["N", 0.17, 0.1694, 0.0119], ["N", 0.3349, 0.503, 0.0138], ["N", 0.5031, 0.8352, 0.0135], ["N", 0.4974, 0.329, 0.015], ["N", 0.6655, 0.6666, 0.0125], ["N", 0.8358, 0.999, 0.0141], ["N", 0.6665, 0.1707, 0.0141], ["N", 0.8356, 0.5024, 0.013], ["N", 0.0009, 0.8343, 0.0156], ["N", 0.9933, 0.3269, 0.0146], ["Ga", 0.1654, 0.6658, 0.0545], ["Ga", 0.3313, 0.0003, 0.0549], ["Ga", 0.1675, 0.1669, 0.054], ["Ga", 0.3343, 0.5002, 0.0549], ["Ga", 0.501, 0.8325, 0.0554], ["Ga", 0.4992, 0.3325, 0.0549], ["Ga", 0.6665, 0.6664, 0.0541], ["Ga", 0.8342, 0.9997, 0.0549], ["Ga", 0.6681, 0.1691, 0.0556], ["Ga", 0.834, 0.5008, 0.0545], ["Ga", 0.9996, 0.8334, 0.0555], ["Ga", 0.999, 0.3325, 0.0552], ["N", 0.0, 0.5, 0.0684], ["N", 0.1667, 0.8333, 0.0684], ["N", 0.0, 0.0, 0.0684], ["N", 0.1667, 0.3333, 0.0684], ["N", 0.3333, 0.6667, 0.0684], ["N", 0.3333, 0.1667, 0.0684], ["N", 0.5, 0.5, 0.0684], ["N", 0.6667, 0.8333, 0.0684], ["N", 0.5, 0.0, 0.0684], ["N", 0.6667, 0.3333, 0.0684], ["N", 0.8333, 0.6667, 0.0684], ["N", 0.8333, 0.1667, 0.0684], ["Ga", 0.0, 0.5, 0.1098], ["Ga", 0.1667, 0.8333, 0.1098], ["Ga", 0.0, 0.0, 0.1098], ["Ga", 0.1667, 0.3333, 0.1098], ["Ga", 0.3333, 0.6667, 0.1098], ["Ga", 0.3333, 0.1667, 0.1098], ["Ga", 0.5, 0.5, 0.1098], ["Ga", 0.6667, 0.8333, 0.1098], ["Ga", 0.5, 0.0, 0.1098], ["Ga", 0.6667, 0.3333, 0.1098], ["Ga", 0.8333, 0.6667, 0.1098], ["Ga", 0.8333, 0.1667, 0.1098], ["N", 0.1667, 0.6667, 0.1233], ["N", 0.3333, 1.0, 0.1233], ["N", 0.1667, 0.1667, 0.1233], ["N", 0.3333, 0.5, 0.1233], ["N", 0.5, 0.8333, 0.1233], ["N", 0.5, 0.3333, 0.1233], ["N", 0.6667, 0.6667, 0.1233], ["N", 0.8333, 1.0, 0.1233], ["N", 0.6667, 0.1667, 0.1233], ["N", 0.8333, 0.5, 0.1233], ["N", 0.0, 0.8333, 0.1233], ["N", 1.0, 0.3333, 0.1233], ["Ga", 0.1667, 0.6667, 0.1647], ["Ga", 0.3333, 1.0, 0.1647], ["Ga", 0.1667, 0.1667, 0.1647], ["Ga", 0.3333, 0.5, 0.1647], ["Ga", 0.5, 0.8333, 0.1647], ["Ga", 0.5, 0.3333, 0.1647], ["Ga", 0.6667, 0.6667, 0.1647], ["Ga", 0.8333, 1.0, 0.1647], ["Ga", 0.6667, 0.1667, 0.1647], ["Ga", 0.8333, 0.5, 0.1647], ["Ga", 0.0, 0.8333, 0.1647], ["Ga", 1.0, 0.3333, 0.1647], ["N", 0.0, 0.5, 0.1782], ["N", 0.1667, 0.8333, 0.1782], ["N", 0.0, 0.0, 0.1782], ["N", 0.1667, 0.3333, 0.1782], ["N", 0.3333, 0.6667, 0.1782], ["N", 0.3333, 0.1667, 0.1782], ["N", 0.5, 0.5, 0.1782], ["N", 0.6667, 0.8333, 0.1782], ["N", 0.5, 0.0, 0.1782], ["N", 0.6667, 0.3333, 0.1782], ["N", 0.8333, 0.6667, 0.1782], ["N", 0.8333, 0.1667, 0.1782], ["Ga", 0.0, 0.5, 0.2196], ["Ga", 0.1667, 0.8333, 0.2196], ["Ga", 0.0, 0.0, 0.2196], ["Ga", 0.1667, 0.3333, 0.2196], ["Ga", 0.3333, 0.6667, 0.2196], ["Ga", 0.3333, 0.1667, 0.2196], ["Ga", 0.5, 0.5, 0.2196], ["Ga", 0.6667, 0.8333, 0.2196], ["Ga", 0.5, 0.0, 0.2196], ["Ga", 0.6667, 0.3333, 0.2196], ["Ga", 0.8333, 0.6667, 0.2196], ["Ga", 0.8333, 0.1667, 0.2196], ["N", 0.1667, 0.6667, 0.2331], ["N", 0.3333, 1.0, 0.2331], ["N", 0.1667, 0.1667, 0.2331], ["N", 0.3333, 0.5, 0.2331], ["N", 0.5, 0.8333, 0.2331], ["N", 0.5, 0.3333, 0.2331], ["N", 0.6667, 0.6667, 0.2331], ["N", 0.8333, 1.0, 0.2331], ["N", 0.6667, 0.1667, 0.2331], ["N", 0.8333, 0.5, 0.2331], ["N", 0.0, 0.8333, 0.2331], ["N", 1.0, 0.3333, 0.2331], ["H", 0.3333, 1.0, 0.2547], ["H", 0.1667, 0.1667, 0.2547], ["H", 0.3333, 0.5, 0.2547], ["H", 0.5, 0.8333, 0.2547], ["H", 0.6667, 0.6667, 0.2547], ["H", 0.6667, 0.1667, 0.2547], ["H", 0.8333, 0.5, 0.2547], ["H", 0.0, 0.8333, 0.2547], ["H", 1.0, 0.3333, 0.2547], ["B", 0.0318, 0.2057, 0.6922], ["B", 0.4407, 0.1057, 0.7727], ["B", 0.767, 0.5052, 0.7686], ["O", 0.8887, 0.4019, 0.8802], ["B", 0.5183, 0.3718, 0.6886], ["O", 0.2659, 0.8331, 0.723], ["O", 0.1766, 0.0603, 0.6597], ["O", 0.7883, 0.113, 0.8661], ["O", 0.57, 0.0276, 0.633], ["O", 0.5976, 0.2352, 0.8684], ["N", 0.4872, 0.451, 0.961], ["O", 0.8934, 0.4634, 0.7112], ["O", 0.4814, 0.5564, 0.7182], ["B", 0.0946, 0.4926, 0.8144], ["B", 0.4759, 0.1498, 0.8836], ["B", 0.2291, 0.0344, 0.8888], ["B", 0.5935, 0.0378, 0.7462], ["O", 0.9364, 0.7689, 0.833], ["O", 0.8398, 0.6959, 0.6312], ["O", 0.3958, 0.405, 0.7578], ["B", 0.7245, 0.0094, 0.8477], ["N", 0.5381, 0.9131, 0.7624], ["B", 0.1655, 0.2413, 0.8541], ["N", 0.4927, 0.1336, 0.914], ["B", 0.3808, 0.1196, 0.9307], ["O", 0.0987, 0.9403, 0.8804], ["O", 0.2901, 0.7439, 0.7674], ["O", 0.0949, 0.2746, 0.6312], ["B", 0.8658, 0.5088, 0.887], ["O", 0.7609, 0.5303, 0.8373], ["O", 0.2476, 0.0711, 0.9181], ["O", 0.1544, 0.3733, 0.9638], ["O", 0.5114, 0.4385, 0.8037], ["O", 0.8535, 0.6472, 0.7649], ["B", 0.5135, 0.3351, 0.9596], ["B", 0.0484, 0.3846, 0.949], ["La", 0.4978, 0.0914, 0.6967], ["N", 0.9709, 0.9549, 0.6296], ["O", 0.9838, 0.3968, 0.83], ["La", 0.7366, 0.7104, 0.8023], ["O", 0.5382, 0.7343, 0.7909], ["La", 0.8463, 0.5207, 0.6627], ["B", 0.3257, 0.6453, 0.9384], ["O", 0.7756, 0.0164, 0.9207], ["O", 0.5158, 0.1122, 0.7471], ["N", 0.4412, 0.3141, 0.7134], ["O", 0.1847, 0.873, 0.6327], ["O", 0.1238, 0.8313, 0.9624], ["B", 0.0104, 0.5895, 0.7142], ["N", 0.9733, 0.1041, 0.6678], ["N", 0.3713, 0.9794, 0.7873], ["O", 0.126, 0.2378, 0.8833], ["O", 0.0872, 0.1161, 0.8403], ["B", 0.7678, 0.0688, 0.8001], ["B", 0.528, 0.3302, 0.6391], ["O", 0.1638, 0.2984, 0.6966], ["N", 0.6984, 0.9445, 0.6608], ["O", 0.008, 0.9677, 0.9618], ["O", 0.6719, 0.0294, 0.8226], ["O", 0.5928, 0.7414, 0.6297], ["O", 0.5731, 0.6436, 0.8462], ["O", 0.2935, 0.5957, 0.632], ["O", 0.4259, 0.2213, 0.7781], ["O", 0.0773, 0.9658, 0.7213], ["B", 0.5968, 0.8209, 0.768], ["O", 0.5156, 0.2738, 0.6674], ["N", 0.4153, 0.3401, 0.6259], ["O", 0.6849, 0.8579, 0.9601], ["O", 0.8437, 0.8355, 0.6707], ["La", 0.746, 0.2386, 0.9155], ["B", 0.8804, 0.6447, 0.8474], ["B", 0.6613, 0.7496, 0.8627], ["La", 0.3444, 0.524, 0.8021], ["O", 0.9766, 0.4419, 0.9616], ["O", 0.6283, 0.4552, 0.7611], ["B", 0.3997, 0.8799, 0.7745], ["La", 0.2051, 0.1513, 0.7448], ["La", 0.9368, 0.3429, 0.7541], ["O", 0.7657, 0.1085, 0.964], ["O", 0.0521, 0.9954, 0.7851], ["N", 0.6889, 0.093, 0.7236], ["N", 0.3914, 0.1923, 0.9579], ["B", 0.9629, 0.1867, 0.6419], ["O", 0.7802, 0.1765, 0.7854], ["O", 0.9264, 0.2023, 0.7089], ["N", 0.3437, 0.1041, 0.8696], ["O", 0.9732, 0.5001, 0.6321], ["O", 0.7743, 0.4877, 0.9079], ["O", 0.105, 0.5997, 0.7359], ["O", 0.7292, 0.8855, 0.8496], ["B", 0.6987, 0.0452, 0.6417], ["O", 0.351, 0.705, 0.9622], ["O", 0.7092, 0.8207, 0.7561], ["B", 0.4989, 0.3771, 0.7768], ["La", 0.7521, 0.2992, 0.8287], ["O", 0.1137, 0.4661, 0.787], ["B", 0.5519, 0.5983, 0.6925], ["O", 0.6481, 0.3533, 0.9617], ["B", 0.7996, 0.0778, 0.7136], ["O", 0.2028, 0.5987, 0.8293], ["B", 0.9785, 0.0643, 0.7835], ["N", 0.267, 0.3745, 0.8439], ["B", 0.6068, 0.7941, 0.6558], ["B", 0.8255, 0.9594, 0.6758], ["O", 0.8075, 0.4215, 0.7811], ["B", 0.0055, 0.8411, 0.9604], ["O", 0.0214, 0.1759, 0.7657], ["B", 0.221, 0.7251, 0.7429], ["O", 0.0272, 0.3411, 0.9221], ["La", 0.8697, 0.7921, 0.7258], ["N", 0.5963, 0.5136, 0.6786], ["O", 0.7154, 0.7483, 0.8882], ["O", 0.8043, 0.9603, 0.706], ["B", 0.2009, 0.9483, 0.6553], ["O", 0.5427, 0.7064, 0.6793], ["La", 0.1287, 0.4621, 0.8728], ["La", 0.2748, 0.3165, 0.9263], ["N", 0.0409, 0.7066, 0.6965], ["La", 0.9239, 0.0025, 0.8854], ["La", 0.314, 0.4535, 0.6584], ["La", 0.4942, 0.3964, 0.8557], ["B", 0.4471, 0.4264, 0.7301], ["B", 0.881, 0.8243, 0.6426], ["O", 0.8734, 0.717, 0.9619], ["O", 0.4708, 0.4394, 0.902], ["La", 0.1668, 0.9665, 0.828], ["B", 0.7446, 0.9906, 0.9482], ["O", 0.3044, 0.5865, 0.9149], ["N", 0.8326, 0.1607, 0.6319], ["O", 0.9406, 0.6343, 0.8723], ["O", 0.2582, 0.9239, 0.6802], ["La", 0.6708, 0.6048, 0.9276], ["B", 0.0516, 0.0464, 0.6519], ["O", 0.654, 0.3628, 0.6277], ["O", 0.8511, 0.0086, 0.7986], ["B", 0.178, 0.8183, 0.7]]}, "definitions": "The barrier for holes is the channel's valence edge less the insulator's, and that for electrons is the insulator's conduction edge less the channel's. By our own rule, the glass's valence edge passes over one filled level for every 20 anions, which in oxides usually puts it 0.2 to 0.7 eV under the highest, and with nitrogen can put it further. Its conduction edge passes over up to as many empty levels that are spread over fewer than ten atoms.", "notes_on_the_results": {"known_limit": "Against 12 measured cases on GaN and SiC, ten of this method's conduction edges were within about 0.8 eV, as often high as low. MgO's was about 3 eV too low, and that of an oxide of Al and Ti 1.5 eV too high. So a change in the barrier for electrons between insulators was no better than predicting none. "}, "run_times": ["r²SCAN and HSE06 on the channel's crystal (4 atoms): 11 s on 16 vCPUs (Intel Xeon).", "melt, quench and vibrations of the glass with PET-MAD, 6 runs (118 atoms): 1,949 to 2,752 s each on 4 vCPUs (AMD EPYC).", "r²SCAN relaxation of the glass in the DFT code, 6 runs (118 atoms): 294 to 1,319 s each on 16 vCPUs (AMD EPYC, Intel Xeon).", "levels of the glass in the DFT code, once with HSE06 and twice with dielectric-dependent PBE0, 6 runs (118 atoms): 218 to 695 s each on 16 vCPUs (AMD EPYC, Intel Xeon).", "melt and quench of the insulator on the channel with PET-MAD, 10 runs (304 atoms): 1,348 to 1,981 s each on 16 vCPUs (AMD EPYC).", "r²SCAN relaxation of the stack in the DFT code, 10 runs (394 atoms): 494 to 1,292 s each on 16 vCPUs (AMD EPYC, Intel Xeon)."]}